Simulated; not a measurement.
{"formula": "ZnS", "space_group": "P3m1", "property": "refractive index and optical absorption", "method": {"name": "r²SCAN by independent particles, moved to HSE06's gap, without excitons, local fields, phonons or spin–orbit coupling", "program": "dft", "known_error": "In our tests on 54 crystals with direct gaps over 1.2 eV, it missed the refractive index measured below the gap by 3% on average, while Abbe numbers were about a quarter too high, and absorption near the edge was often only half the measured."}, "notes": ["The onsets share the error of HSE06's gap. In our tests on 150 semiconductors to which it gave 1 to 4 eV, HSE06 missed the measured gap by 0.3 eV on average, and was up to about 1 eV too narrow in ionic ones.", "The remaining notes are on the crystal's structure and ground state.", "The gap in r²SCAN is typically 20 to 30% too narrow, by our tests."], "values": {"refractive_index_at_long_wavelengths": 2.28, "electronic_permittivity": 5.21, "refractive_index_at_589_nm": 2.37, "birefringence_at_long_wavelengths": 0.004, "birefringence_at_589_nm": 0.005, "abbe_number": 20, "onset_of_direct_absorption_at_1_per_μm_eV": 3.42, "onset_above_band_gap_eV": 0.03, "onset_of_direct_absorption_at_10_per_μm_eV": 4.6, "direct_absorption_at_589_nm_per_μm": 0, "efficiency_of_an_ideal_solar_cell_0.5_μm_thick_by_direct_absorption_percent": 1.6}, "measured": ["Measured on ZnS (F-43m): electronic permittivity 5.13.", "Measured on ZnS (zincblende, F-43m): electronic permittivity 5.", "Measured on ZnS (phase not stated): electronic permittivity 5.", "Measured on ZnS (phase not stated): refractive index 2.368 (single crystal, at 589.3 nm, 300 K).", "Measured on ZnS (cubic): refractive index 2.368 (wavelength not clearly stated).", "Measured on ZnS (phase not stated): refractive index 2.36 (at 600 nm).", "Measured on ZnS (wurtzite, P63mc): size of the birefringence 0.02.", "Measured on ZnS (wurtzite, P63mc): size of the birefringence 0.004 (single crystal, at 1400 nm)."], "structure": {"cell": {"a": 3.81, "c": 56.043}, "sites": [["Zn", "1a", 0, 0, 0], ["Zn", "1a", 0, 0, 0.1112], ["Zn", "1a", 0, 0, 0.2778], ["Zn", "1a", 0, 0, 0.389], ["Zn", "1a", 0, 0, 0.5555], ["Zn", "1a", 0, 0, 0.6667], ["Zn", "1a", 0, 0, 0.8334], ["Zn", "1b", "1/3", "2/3", 0.0556], ["Zn", "1b", "1/3", "2/3", 0.2222], ["Zn", "1b", "1/3", "2/3", 0.4445], ["Zn", "1b", "1/3", "2/3", 0.6111], ["Zn", "1b", "1/3", "2/3", 0.7778], ["Zn", "1b", "1/3", "2/3", 0.889], ["Zn", "1c", "2/3", "1/3", 0.1667], ["Zn", "1c", "2/3", "1/3", 0.3334], ["Zn", "1c", "2/3", "1/3", 0.5], ["Zn", "1c", "2/3", "1/3", 0.7222], ["Zn", "1c", "2/3", "1/3", 0.9445], ["S", "1a", 0, 0, 0.0416], ["S", "1a", 0, 0, 0.1528], ["S", "1a", 0, 0, 0.3194], ["S", "1a", 0, 0, 0.4306], ["S", "1a", 0, 0, 0.5972], ["S", "1a", 0, 0, 0.7084], ["S", "1a", 0, 0, 0.8751], ["S", "1b", "1/3", "2/3", 0.0973], ["S", "1b", "1/3", "2/3", 0.2639], ["S", "1b", "1/3", "2/3", 0.4861], ["S", "1b", "1/3", "2/3", 0.6528], ["S", "1b", "1/3", "2/3", 0.8194], ["S", "1b", "1/3", "2/3", 0.9306], ["S", "1c", "2/3", "1/3", 0.2084], ["S", "1c", "2/3", "1/3", 0.3751], ["S", "1c", "2/3", "1/3", 0.5416], ["S", "1c", "2/3", "1/3", 0.7639], ["S", "1c", "2/3", "1/3", 0.9861]], "relaxed_in": "r²SCAN", "starting_structure": "a calculated one from the Materials Project"}, "ground_state": {"method": "r²SCAN", "program": "dft", "energy_above_hull_meV_per_atom": 0, "magnetic_order": "none"}, "notes_on_the_results": {"notes": ["Every transition is moved up by 0.67 eV, which makes the least direct gap 3.39 eV, as in HSE06. That is also its band gap.", "The transition across r²SCAN's least direct gap, at Γ, is allowed: its Kane energy 2|p|²/m is 11.11 eV, as a mean over polarisations. That is summed over the 7 transitions within about 0.03 eV of the lowest.", "The polarisations' onsets lie close together: their spread, from where one reaches 1 per μm to where all do, is 0.02 eV.", "Up to 10 eV, the mean ε₂, smoothed by 0.1 eV, has peaks of 15 at 7.1 eV and 8.9 at 8.8 eV."]}, "run_times": {"this_property": ["HSE06 single point with band energies (36 atoms, 36 k-points, bands at 1 k-point): 55 s on 32 vCPUs (AMD EPYC).", "r²SCAN single point with independent-particle optics (36 atoms, 64 k-points, 298 bands, k·p interpolation between the k-points): 45 s on 16 vCPUs (AMD EPYC).", "r²SCAN single point with independent-particle optics (36 atoms, 64 k-points, 1 k-point for the optics, 64 empty bands): 29 s on 16 vCPUs (AMD EPYC).", "Together these used 49 vCPU-minutes."]}}